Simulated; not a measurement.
{"formula": "NiPt3", "space_group": "P-6m2", "property": "a calculation that gave no result", "of": {"calculation": "magnetocrystalline anisotropy", "settings": {"functional": "r2SCAN", "self-consistent": false}}, "method": {"name": "magnetocrystalline anisotropy, for the crystal as relaxed in r²SCAN", "program": "dft"}, "notes": ["The remaining notes are on the crystal's structure and ground state.", "r²SCAN can give a metal moments that are too large, or that the real one lacks, and can choose the wrong order."], "structure": {"cell": {"a": 2.74, "c": 8.896}, "sites": [["Ni", "1a", 0, 0, 0], ["Pt", "1b", 0, 0, 0.5], ["Pt", "2h", "1/3", "2/3", 0.2298]], "relaxed_in": "r²SCAN", "starting_structure": "a calculated one from the Alexandria database"}, "ground_state": {"method": "r²SCAN", "program": "dft", "energy_above_hull_meV_per_atom": 93, "magnetic_order": "ferromagnetic"}, "notes_on_the_results": {"notes": ["The anisotropy is not settled, since the finest k-mesh gives K = −4.12 MJ/m³, but only to within about 1.90. Spin–orbit coupling is added to the collinear state by second variation. In r²SCAN the spin moments within atomic spheres are Ni 1.13, Pt1 0.22, Pt2 0.34 μB. The net spin moment gives μ₀M = 0.39 T. The magnetic atoms are taken to be those of Ni. The finest k-mesh has 26,460 points, with 45 empty bands and a smearing of 0.1 eV.", "The remaining notes are on the crystal's structure and ground state.", "Another structure of this formula, one built by analogy with a form of CoPt₃, in space group R-3m, lies 89 meV per atom below the crystal."]}, "run_times": {"this_calculation": ["r²SCAN single point with force-theorem magnetic anisotropy (4 atoms, 980 k-points, spin-polarised): 49 s on 4 vCPUs (Intel Xeon).", "r²SCAN single point with force-theorem magnetic anisotropy, 2 runs (4 atoms, 980 k-points, spin-polarised): 40 s (7,840-point k-mesh for the non-self-consistent bands) and 1.9 min (26,460-point k-mesh for the non-self-consistent bands) on 16 vCPUs (AMD EPYC).", "pymatgen, Ewald sums of magnetic dipoles: 1 s on 4 vCPUs (Intel Xeon).", "Together these used 44 vCPU-minutes."]}}